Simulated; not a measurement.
{"formula": "Rb2NaLuCl6", "space_group": "Fm-3m", "property": "relaxed structure and formation energy", "method": {"name": "r²SCAN+rVV10", "program": "dft"}, "notes": ["A learned potential took the relaxation's first steps, and DFT finished it. No distortion of lower symmetry was looked for, except any that an order of spins or orbitals brings, so the crystal may be unstable against one.", "The hull is built from a list of measured and predicted phases of these elements, in the same method. Most of those were relaxed by a learned potential and then loosely by DFT, which in a few left the potential's cell as it was.", "The formation energy is relative to bcc Rb, bcc Na, hcp Lu (ferromagnetic in r²SCAN+rVV10, unlike the real metal; the moments lower that metal by about 25 meV per Lu atom) and Cl₂ molecules.", "The gap of a halide in r²SCAN+rVV10 is typically 25 to 35% too narrow, by our tests."], "structure": {"cell": {"a": 10.439}, "sites": [["Rb", "8c", 0.25, 0.25, 0.25], ["Na", "4a", 0, 0, 0], ["Lu", "4b", 0.5, 0.5, 0.5], ["Cl", "24e", 0.2551, 0, 0]], "relaxed_in": "r²SCAN+rVV10", "before_relaxation": {"source": "a calculated one from the Alexandria database", "space_group": "Fm-3m", "cell": {"a": 10.678}, "sites": [["Rb", "8c", 0.25, 0.25, 0.25], ["Na", "4a", 0, 0, 0], ["Lu", "4b", 0.5, 0.5, 0.5], ["Cl", "24e", 0.2585, 0, 0]]}}, "values": {"formation_energy_eV_per_atom": -2.462, "energy_above_hull_meV_per_atom": 8, "cohesive_energy_eV_per_atom": 3.99, "band_gap_eV": 5.88, "gap_is_direct": true, "least_direct_gap_eV": 5.88, "density_g_per_cm3": 3.4, "volume_Å3_per_atom": 28.44, "magnetic_order": "none", "dimensions_of_bonding": 3, "is_polar": false, "nearest_neighbours_Å": {"Lu–Cl": 2.56, "Na–Cl": 2.66, "Rb–Cl": 3.69}, "neighbours": {"Rb": "12 Cl at 3.69 Å [RbCl₁₂ cuboctahedron]", "Na": "6 Cl at 2.66 Å [NaCl₆ octahedron]", "Lu": "6 Cl at 2.56 Å [LuCl₆ octahedron]", "Cl": "1 Lu at 2.56 Å, 1 Na at 2.66 Å and 4 Rb at 3.69 Å"}, "lowest_mixture_of_other_formulas": [{"formula": "Rb2LuCl5", "space_group": "C2", "share_of_atoms": 0.8, "formation_energy_eV_per_atom": -2.529, "structure_is_from": "our own calculations"}, {"formula": "NaCl", "space_group": "Fm-3m", "share_of_atoms": 0.2, "formation_energy_eV_per_atom": -2.147, "structure_is_from": "the Materials Project"}], "energy_above_that_mixture_meV_per_atom": -10}, "notes_on_the_results": {"notes": ["Through its 6 Cl, Na shares corners with 6 Lu. Through its 6 Cl, Lu shares corners with 6 Na. That count leaves out Rb.", "The crystal lies 8 meV per atom above another structure of this formula, one from our own calculations in space group I4/m. That structure has a formation energy of −2.471 eV per atom and 28.1 Å³ per atom, and is listed with 10 atoms in its primitive cell. On its own mesh of k-points, that structure's gap is 6.1 eV in r²SCAN+rVV10.", "The relaxed crystal is itself among the listed phases, one built by analogy with a form of Rb₂NaErCl₆.", "No moments survive from a start with parallel spins.", "The band gap is direct, at Γ."], "on_the_method": {"known_error": "On compounds with a large volume per atom in our tests, it missed measured formation enthalpies by 0.06 eV per atom and volumes by 1.7% on average. Its competing phases and elements may have used any of our builds. Put on one zero, their energies agreed within 0.13 meV per atom in nine of ten, but about one magnetic run in fifty ended in another state."}}, "run_times": {"relaxation_and_ground_state": ["The learned potential PET-MAD, first guess at the structure, which DFT may not use (10 atoms): 12 s on 4 vCPUs (AMD EPYC).", "r²SCAN+rVV10 single point (10 atoms, 3×3×3 k-mesh, spin-polarised): 10 s on 4 vCPUs (Intel Xeon).", "r²SCAN+rVV10 relaxation, 2 runs (10 atoms): 11 s (5×5×5 k-mesh, 2 steps) and 13 s (3×3×3 k-mesh, 5 steps) on 4 vCPUs (Intel Xeon).", "r²SCAN+rVV10 single point with band energies, 2 runs (10 atoms, 3×3×3 k-mesh): 8 s (bands at 2 k-points) and 11 s (bands at 20 k-points) on 4 vCPUs (Intel Xeon).", "Together these used 4.3 vCPU-minutes."]}}